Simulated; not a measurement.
{"formula": "Sr3LaCd4", "space_group": "P4/mmm", "property": "electric field gradients and quadrupole couplings", "method": {"name": "r²SCAN", "program": "dft", "known_error": "These runs use the DFT code's usual PAW data, as the ground state did."}, "notes": ["The gradients are for atoms at rest. Vzz is the tensor's principal value of largest size. A coupling is the size of eQVzz/h, for the isotope's tabulated quadrupole moment Q (Stone, IAEA, INDC(NDS)-0833, 2021). A site's number counts its element's sites in the structure's order.", "The gradients are those of the magnetic state, whose order, uneven filling of the orbitals or slight distortion can give a site a gradient or an asymmetry that the structure's symmetry forbids. Where it makes a site's atoms differ, the largest is given. An NQR line leaves out the hyperfine field of that order, which would split it."], "caution": "Some of these results are doubtful; see the notes after them.", "values": {"sites": {"Sr1": {"Vzz_1e21_V_per_m2": null}, "Sr2": {"Vzz_1e21_V_per_m2": -0.78, "asymmetry": 0.0, "isotope": "87Sr", "quadrupole_coupling_size_MHz": 5.73, "highest_NQR_line_MHz": 0.955}, "La": {"Vzz_1e21_V_per_m2": 4.13, "asymmetry": 0.0, "Vzz_axis": "along c", "isotope": "139La", "quadrupole_coupling_size_MHz": 20.6, "highest_NQR_line_MHz": 4.41}, "Cd1": {"Vzz_1e21_V_per_m2": 0.39, "asymmetry": 0.0}, "Cd2": {"Vzz_1e21_V_per_m2": 0.31, "asymmetry": 0.0}}}, "structure": {"cell": {"a": 4.007, "c": 16.068}, "sites": [["Sr", "1a", 0, 0, 0], ["Sr", "2g", 0, 0, 0.2528], ["La", "1b", 0, 0, 0.5], ["Cd", "2h", 0.5, 0.5, 0.1253], ["Cd", "2h", 0.5, 0.5, 0.3833]], "relaxed_in": "r²SCAN", "starting_structure": "a calculated one from the Alexandria database"}, "ground_state": {"method": "r²SCAN", "program": "dft", "energy_above_hull_meV_per_atom": 2, "magnetic_order": "ferromagnetic", "kind_of_order_is_decided_in_this_method": false}, "notes_on_the_results": {"notes": ["In 10²¹ V/m², Vzz comes out as +0.03 (asymmetry 0.00) at Sr1. That isn't given as a value, since it changes much with the k-points.", "At Sr2, Cd1 and Cd2, a coarser mesh of k-points may change the gradient by up to a quarter, or by 0.04 × 10²¹ V/m² where it is small.", "The remaining notes are on the crystal's structure and ground state.", "The magnetic order is undecided, since a rougher run with opposed spins, which are slight within the atomic spheres, ended near or below parallel spins and wasn't followed up. DFT often gives a metal weak moments that the real one lacks, so this one's may not be real."]}, "run_times": {"this_property": ["r²SCAN single point with electric field gradients (8 atoms, 1,536 k-points, spin-polarised): 1.9 min on 16 vCPUs (Intel Xeon).", "r²SCAN single point with electric field gradients on a coarser k-mesh as a check (8 atoms, 726 k-points, spin-polarised): 1.9 min on 4 vCPUs (Intel Xeon).", "Together these used 37 vCPU-minutes."]}}